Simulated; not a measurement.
{"formula": "ZrTiMo", "space_group": "Imma", "property": "optical response and colour of a metal", "method": {"name": "r²SCAN", "program": "dft", "known_error": "In our tests on 21 metals, its reflectance near 633 nm missed the measured one by 4 percentage points in the median, but by 19 to 28 in copper, TiN and AuAl₂, and in an earlier test by 38 in VN."}, "notes": ["The spectrum is that of independent particles, without local fields or spin–orbit coupling. The free electrons' damping isn't calculated, but taken as 0.1 eV. The transitions between bands are smeared by 0.1 eV, and their lifetimes, which would smooth peaks and dips, are left out.", "A reflectance is a flat surface's at normal incidence, and the colour is that of its mirror reflection in daylight. They and ε are means over polarisations. The film is free-standing and has that mean ε, and the sunlight is AM1.5G. The sphere is far smaller than the wavelength, and a value for a range is a mean over photon energy. The dip is the lowest clear local minimum from 390 to 750 nm, and its place is only rough.", "The lowest plasmon is taken as the first energy at which ε₁ rises through zero with an ε₂ under 2, or under 5 if that zero is sharp. The strongest peak of energy loss can lie far higher. Over 8 eV ε₁ often grazes zero, so the plasmon can be many eV wide, and another zero could have counted. Its energy hasn't been tested against measurement."], "structure": {"cell": {"a": 5.158, "b": 5.723, "c": 7.51}, "sites": [["Zr", "4e", 0, 0.25, 0.6231], ["Ti", "4a", 0, 0, 0], ["Mo", "4c", 0.25, 0.25, 0.25]], "relaxed_in": "r²SCAN", "starting_structure": "a calculated one, made by putting other elements into a structure from the Materials Project or the Crystallography Open Database and relaxing it with the learned potential PET-OMat"}, "values": {"unscreened_plasma_energy_of_free_electrons_eV": 3.8, "least_unscreened_plasma_energy_over_polarisations_eV": 3.17, "polarisation_of_plasmon_and_onset": "along a", "lowest_plasmon_eV": 10.39, "interband_onset_eV": null, "reflectance_percent": {"450 nm": 61, "550 nm": 63, "633 nm": 59, "650 nm": 59}, "permittivity_at_633_nm": {"ε1": 4.4, "ε2": 32}, "dip_in_reflectance": {"wavelength_nm": 690, "reflectance_percent": 59}, "interband_ε2": {"0.5 eV": 110, "0.75 eV": 64, "1 eV": 39, "1.25 eV": 41, "1.5 eV": 31, "2 eV": 33, "3 eV": 21, "5 eV": 12}, "colour_CIELAB": {"L*": 83, "a*": -3, "b*": 1, "C*": 3}, "sunlight_absorbed_by_an_opaque_piece_percent": 36, "daylight_through_a_10_nm_film_percent": 12, "width_of_hyperbolic_range_eV": 0.0, "absorption_of_a_small_sphere_in_water_um2_per_um3": {"400 to 700 nm": 10, "700 to 1350 nm": 4.0}, "mean_interband_ε2_from_800_to_2500_nm": 52}, "ground_state": {"method": "r²SCAN", "program": "dft", "energy_above_hull_meV_per_atom": 22, "magnetic_order": "none"}, "notes_on_the_results": {"notes": ["The free electrons' plasma energy is 3.80 eV (4.7 along a, 3.2 along b and 3.4 along c). The plasmon is given for light polarised along a, where the crystal conducts best. With the transitions between bands, the lowest plasmon lies at 10.39 eV, where that polarisation's ε₁ rises through zero and ε₂, with the free electrons' part, is 1.5.", "For light polarised along a, the ε₂ of the transitions between bands is already over 1 at 0.3 eV, the lowest energy that is looked at, so no onset is given. A clear window, in which it stays under 1 just above the plasmon, is looked for only where the plasmon lies under 5 eV.", "At 633 nm, by axis, ε is −1.7 + 32i along a, 3.4 + 26i along b and 12 + 39i along c. Depending on the polarisation, it reflects 62% along a, 56% along b and 61% along c, a contrast of 6 points.", "The absorption of a small sphere of it in water has no strong, clear peak between 0.5 and 5 eV, but rises to 44 μm² per μm³ by 5 eV. The sphere's plasmon needs ε₁ near −3.5 and a small ε₂.", "From 0.91 eV to 2.28 eV, ε₁ is negative for one polarisation and positive for another, and that is the widest of several such stretches. But to count as hyperbolic it has to be larger in size than ε₂ in both, and no such range is 0.05 eV wide. Within that stretch it comes nearest at 1.58 eV, where ε is −11 + 33i along a, 1.2 + 27i along b and 10 + 31i along c."]}, "run_times": {"this_property": ["r²SCAN single point with independent-particle optics (6 atoms, 576 k-points, 63 empty bands): 22 min on 4 vCPUs (AMD EPYC)."]}}